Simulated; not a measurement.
{"formula": "Fe3Ir2", "space_group": "C2/m", "property": "magnetic ground state among collinear orders", "method": {"name": "r²SCAN", "program": "dft", "known_error": "On metals of V to Ni other than oxides and halides in our tests, it told rightly whether a magnet has a net moment or is an antiferromagnet in 82 of 96, made strong magnets' net moments 14% too large on average, and gave moments to 13 of 22 that have no magnetic order. Its competing phases and elements may have used one too. Put on one zero, their energies agreed within 0.13 meV per atom in nine of ten, but about one magnetic run in fifty ended in another state."}, "notes": ["The moments are spins alone, and a site's is that within a sphere whose radius is about 0.4 of its atom's shortest bond.", "A label such as Fe1 counts that element's sites, in the structure's order.", "The values with spin–orbit coupling rest on a further run, with no atom moved and the spins started along c. All the others leave it out.", "r²SCAN puts the magnetic metals Cr, Fe and Co too low in energy beside many of their compounds, so one that has been made can seem unstable, most of all where that element is among its competing phases.", "r²SCAN can give a metal moments that are too large, or that the real one lacks, and can choose the wrong order."], "caution": "Some of these results are doubtful; see the notes after them.", "values": {"magnetic_order": "antiferromagnetic", "kind_of_order_is_decided_in_this_method": true, "net_moment_μB_per_formula_unit": 0.0, "site_moments_μB": {"Fe1": [3.0, -3.0], "Fe2": [3.03, -3.03], "Ir": [0.03, -0.03]}, "with_spin_orbit": {"sizes_of_spin_moments_μB": {"Fe": 3.01}}, "without_it_on_the_same_k_points": {"sizes_of_spin_moments_μB": {"Fe": 3.02}}, "list_of_orders": [{"order": "the ground state's order (spins opposed in all of the Fe2–Fe2 pairs at 2.56 Å, all at 2.64 Å, none of the Fe1–Fe2 pairs at 2.67 Å and all at 2.68 Å)", "energy_meV_per_magnetic_atom": -104}, {"order": "spins opposed in none of the Fe2–Fe2 pairs at 2.56 Å, none at 2.64 Å, all of the Fe1–Fe2 pairs at 2.67 Å and all at 2.68 Å", "energy_meV_per_magnetic_atom": -36}, {"order": "spins opposed in none of the Fe2–Fe2 pairs at 2.56 Å, all at 2.64 Å, all of the Fe1–Fe2 pairs at 2.67 Å and none at 2.68 Å", "energy_meV_per_magnetic_atom": -13.9}, {"order": "parallel spins", "energy_meV_per_magnetic_atom": 0}]}, "structure": {"cell": {"a": 8.169, "b": 3.747, "c": 5.831, "beta": 133.19}, "sites": [["Fe", "2a", 0, 0, 0], ["Fe", "4i", 0.1964, 0, 0.599], ["Ir", "4i", 0.4088, 0, 0.205]], "relaxed_in": "r²SCAN", "starting_structure": "a calculated one from the Alexandria database"}, "ground_state": {"method": "r²SCAN", "program": "dft", "energy_above_hull_meV_per_atom": 99}, "notes_on_the_results": {"notes": ["By their coarse meshes of k-points, the list's energies can be several meV off.", "Spins are opposed in all of the Fe2–Fe2 pairs at 2.56 Å and in all at 2.64 Å.", "This is the lowest state found from 22 collinear starts. The list's distances and energies, per Fe, are from rougher runs with fewer k-points, on one structure close to the final one. With the two compared states relaxed and with the full k-points, this state lies 83 meV per Fe below parallel spins. The list leaves out further states, from +1.0 up."]}}